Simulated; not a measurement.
{"material": "A free film of polar orthorhombic (Pca2₁) ZrO2 with (011) faces, 8 layers of cations thick, at its crystal's own lattice, with 1 × (O replaced by N on the polarisation's positive face and H⁺ added on its negative one) in the cell", "series": ["A free film of polar orthorhombic (Pca2₁) ZrO2 with (011) faces, 8 layers of cations thick, at its crystal's own lattice. What changes is what cancels the polarisation's bound charge.", "A free film of a compound in the phase polar orthorhombic (Pca2₁) with (011) faces, 8 layers of cations thick, at its crystal's own lattice, with 1 × (O replaced by N on the polarisation's positive face and H⁺ added on its negative one) in the cell. What changes is the compound."], "method": "Plane-wave PAW DFT in VASP 6.6.1, with static nuclei and a 600 eV cutoff, on a neutral periodic film of Zr16O31HN with 14 Å of vacuum and a dipole correction. It was cut from the crystal's r²SCAN+rVV10 structure (indexed on a cell of 5.273, 5.062 and 5.085 Å at 90.0°, 90.0° and 90.0°), with a face of 5.273 × 7.175 Å at 90.0°. Energies are on a 2×1 k-mesh that is shifted off Γ. Levels are on a 2×2 one with Γ, which can miss a band's edge, and so are HSE06's energies, as differences from r²SCAN+rVV10's. One-shot HSE06 is HSE06's energy and levels on r²SCAN+rVV10's orbitals, without self-consistency. There is no vibrational energy, substrate or electrode. The learned potential PET-MAD, with an electrostatic term of ours, relaxed 834 arrangements of a face on 1 cut of the crystal, with the inside held, and then 40 whole films. With its steps, r²SCAN+rVV10 relaxed 3 structures, and this is the lowest that keeps the phase. The others ended +0.07 and +0.08 eV from it. No larger cell was searched, and no other phase unless the film fell into it. Every atom was free, with no symmetry. The other functionals' values are single points on that structure and on its crystal's. By our own marks, a film keeps its phase if at most a twentieth of its middle layers' bonds break, as few are new, and as vectors they lie within 0.35 Å of the crystal's on average. A bond that moves by over 1.2 Å counts as broken.", "known_errors": ["We have no measured energy for this sort of ending.", "The crystals' ionisation energies in HSE06, one-shot or self-consistent, against 9 from photoemission on oxides and GaN: 7% off on average (our mark is 10%), and 3 are too large in size; the changes between them are 71% off (mark 50%), and 24 of 27 go the right way. This missed our marks.", "A search with twice the effort, from another seed, found a lower form, by over 0.02 J/m², in 3 of 34 films with an ending or moved ions that keep their phase. The largest gain was 0.09 J/m², or 8% of their mean surface energy.", "The records give the forms so found, but a film with no such start may have missed as much.", "With hydrogen on the faces, the levels depend on which of several nearly tied arrangements is lowest. In 33 of our first 94 watered films with several forms, those within 0.1 eV of each other differed by over 0.5 eV in the vacuum's step, and by up to 1.9 eV, or 30% of an ionisation energy.", "In PBEsol, Quantum ESPRESSO's energies for each area differ from VASP's by 1.1% on average, in 82 of our bare films.", "On average over the 319 of our bare ZrO2 films that had both, one-shot HSE06 differs from self-consistent HSE06 by 0.2% in the energy for each area, +0.05 eV (+0.6%) in the ionisation energy and +0.12 eV (+2.4%) in the gap."], "doubts": ["Some of these results are doubtful; see the notes after them."], "thickness_at_the_crystal's_density_nm": 1.43, "r²SCAN+rVV10_phase": "Of the 81 bonds that its middle has as cut, it has broken 0, and it has made 1 new. As vectors they lie 0.11 Å from the crystal's. The coordination there is 6.7. So it keeps its phase.", "energies": {"about": "The film's energy over that of its crystal and the gases, for the area of its two faces, so it's their mean. The cell takes up 1 NH3 and gives off 1 H2O, as free molecules at 0 K.", "surface_energy_J_per_m2": {"r²SCAN+rVV10": 2.03, "r²SCAN": 1.803, "PBEsol": 1.661, "LDA": 1.882, "one-shot HSE06": 1.677, "HSE06": 1.675, "spread_as_percent_of_the_main_value": 18}, "the_compound's_usual_phase": "monoclinic (P2₁/c)", "the_film's_energy_over_that_phase's_crystal_and_the_gases_meV_per_cation": {"r²SCAN+rVV10": 633.8, "r²SCAN": 582.0, "PBEsol": 542.5, "LDA": 595.5, "one-shot HSE06": 557.3, "HSE06": 557.1}, "its_own_crystal's_part_of_that_meV_per_cation": {"r²SCAN+rVV10": 34.8, "r²SCAN": 50.0, "PBEsol": 52.3, "LDA": 40.1, "one-shot HSE06": 62.4, "HSE06": 62.7}, "energy_of_the_change_from_the_bare_film_eV": {"for": "each pair of charges", "r²SCAN+rVV10": 0.436, "r²SCAN": 0.531, "PBEsol": 0.413, "LDA": 0.376, "one-shot HSE06": 0.517, "HSE06": 0.518, "methods_agree_on_the_sign": "yes"}}, "r²SCAN+rVV10_stress": {"about": "The film's stress beyond its crystal's, as the mean of its two faces. It's positive where a face would shrink, and x is along the cell's first axis.", "surface_stress_N_per_m": {"xx": -0.32, "yy": 4.02, "xy": -0.09}}, "r²SCAN+rVV10_polarisation": {"the_crystal's_bound_charge_by_formal_charges": "0.91 e on each face of the cell (39 μC/cm²), positive on the bottom", "opposite_charge_of_the_moved_ions_e": 1, "cations'_mean_shift_against_the_anions_along_x_y_and_the_normal_A": {"in_the_crystal": [0.0, 0.205, -0.204], "in_the_film's_middle": [0.006, 0.214, -0.208]}, "about_that_shift": "The film's is the crystal's, plus the mean change in each middle cation's offset from the centre of the 8 anions that are its nearest in the unstrained crystal.", "that_shift_in_the_middle_along_the_crystal's_as_percent_of_it": 103}, "levels_eV": {"the_top's_vacuum_over_the_bottom's": {"r²SCAN+rVV10": -0.21, "r²SCAN": -0.21, "PBEsol": -0.19, "LDA": -0.2, "HSE06": -0.27}, "about_the_edges": "Against the vacuum beside each face. The film's own edges are its last filled and first empty levels, wherever in the film they lie. The crystal's edges are those of the bulk, placed by the mean potential at the middle layers' cations, so they leave out surface states and confinement.", "the_film's_own_edges": {"r²SCAN+rVV10": {"top": {"ionisation_energy": 5.66, "electron_affinity": 1.96}, "bottom": {"ionisation_energy": 5.87, "electron_affinity": 2.17}, "gap": 3.7}, "one-shot HSE06": {"top": {"ionisation_energy": 6.36, "electron_affinity": 1.52}, "bottom": {"ionisation_energy": 6.57, "electron_affinity": 1.73}, "gap": 4.84}, "HSE06": {"top": {"ionisation_energy": 6.22, "electron_affinity": 1.57}, "bottom": {"ionisation_energy": 6.49, "electron_affinity": 1.83}, "gap": 4.65}}, "the_crystal's_edges": {"r²SCAN+rVV10": {"top": {"ionisation_energy": 6.09, "electron_affinity": 1.7}, "bottom": {"ionisation_energy": 6.3, "electron_affinity": 1.91}, "gap": 4.38}, "one-shot HSE06": {"top": {"ionisation_energy": 6.83, "electron_affinity": 1.23}, "bottom": {"ionisation_energy": 7.04, "electron_affinity": 1.44}, "gap": 5.61}, "HSE06": {"top": {"ionisation_energy": 6.73, "electron_affinity": 1.23}, "bottom": {"ionisation_energy": 7.0, "electron_affinity": 1.5}, "gap": 5.5}}, "change_in_the_crystal's_ionisation_energy_from_the_bare_film_as_the_faces'_mean": {"r²SCAN+rVV10": 0.0, "one-shot HSE06": 0.0, "HSE06": -0.02, "methods_agree_on_the_sign": "too close to tell"}}, "r²SCAN+rVV10_structure": {"about": "Coordinations are Hoppe's effective ones, with their weighted bond lengths. An anion's charge is Bader's, with its hydrogens'. A face's anions are those down to 1.2 Å under its outer layer of cations.", "space_group_within_0.05_A": "P1", "its_cut_leaves_two_like_faces": false, "the_crystal": {"coordination": 6.8, "bond_A": 2.148, "bader_charge_e": 2.68, "anions": ["4 O on 3 cations at 2.12 Å, -1.33 e", "4 O on 4 cations at 2.19 Å, -1.35 e"]}, "layers_of_cations_from_the_top": {"coordination": [5.3, 6.8, 6.7, 6.7, 6.7, 6.8, 6.6, 5.2], "bond_A": [2.095, 2.154, 2.145, 2.147, 2.146, 2.155, 2.164, 2.091], "bader_charge_e": [2.62, 2.69, 2.68, 2.68, 2.67, 2.66, 2.62, 2.54]}, "spacings_between_them_A": [1.618, 1.88, 1.749, 1.845, 1.726, 2.022, 1.283], "their_changes_from_the_crystal's_percent": [-9.8, 4.8, -2.5, 2.8, -3.7, 12.7, -28.5], "each_face's_anions_and_any_foreign_ones_inside": {"top": ["1 O on 2 cations at 2.07 Å, -1.31 e", "3 O on 3 cations at 2.13 Å, -1.32 e", "1 OH on 2 cations at 2.22 Å, -0.72 e"], "bottom": ["1 O on 2 cations at 2.01 Å, -1.28 e", "3 O on 3 cations at 2.14 Å, -1.32 e"], "inside": ["1 N on 4 cations at 2.14 Å, -1.62 e"]}, "cell_A": [[5.273, 0.0, 0.0], [0.0, 7.175, 0.0], [0.0, 0.0, 27.4]], "fractional_positions": {"H": "0.0144 0.9068 0.7449", "O": "0.3967 0.9727 0.7427; 0.2731 0.4986 0.7253; 0.8760 0.8835 0.7224; 0.7392 0.4564 0.7155; 0.1313 0.2114 0.6756; 0.2290 0.7512 0.6588; 0.6350 0.1431 0.6567; 0.7260 0.7188 0.6485; 0.3613 0.4641 0.6122; 0.8629 0.3991 0.5949; 0.2660 0.0034 0.5931; 0.7647 0.9642 0.5817; 0.1283 0.7166 0.5463; 0.2305 0.2555 0.5275; 0.6289 0.6441 0.5273; 0.7329 0.2187 0.5174; 0.3701 0.9649 0.4817; 0.2698 0.5090 0.4618; 0.8722 0.8930 0.4615; 0.7648 0.4715 0.4525; 0.1306 0.2210 0.4168; 0.6251 0.1406 0.3973; 0.2387 0.7549 0.3947; 0.7342 0.7190 0.3841; 0.8433 0.3857 0.3395; 0.3041 0.4775 0.3340; 0.7568 0.9755 0.3180; 0.6951 0.6351 0.2726; 0.1859 0.7398 0.2637; 0.2623 0.2499 0.2554; 0.7800 0.2380 0.2551", "Zr": "0.4566 0.2340 0.7152; 0.5148 0.7194 0.7129; 0.0141 0.4918 0.6619; 0.9679 0.9727 0.6481; 0.4640 0.7387 0.5884; 0.5275 0.2319 0.5843; 0.0295 0.9956 0.5235; 0.9673 0.4781 0.5216; 0.4704 0.2422 0.4580; 0.5320 0.7330 0.4525; 0.0293 0.5030 0.3973; 0.9661 0.9873 0.3871; 0.4694 0.7523 0.3229; 0.5253 0.2324 0.3139; 0.0050 0.4736 0.2753; 0.0430 0.0128 0.2679", "N": "0.2537 0.0159 0.3283"}}, "notes_on_the_results": {"doubts": ["The bare film that its change counts from is only metastable, 0.37 J/m² over one that has left the phase, in r²SCAN+rVV10."]}, "run_times": ["a crystal's r²SCAN+rVV10 relaxation in VASP, with steps from PET-MAD, 2 runs (12 atoms): 274 to 1,361 s each on 16 vCPUs (AMD EPYC).", "a search of the faces with the learned potential PET-MAD, 5 runs (48 to 49 atoms): 262 to 661 s each on 16 vCPUs (AMD EPYC, Intel Xeon).", "a film's r²SCAN+rVV10 relaxation in VASP, with steps from PET-MAD, 9 runs (48 to 49 atoms): 382 to 2,291 s each on 16 vCPUs (AMD EPYC, Intel Xeon).", "relaxations with the learned potential PET-MAD, 2 runs (48 to 49 atoms): 36 to 53 s each on 8 vCPUs (Intel Xeon).", "a film's single points in VASP, in r²SCAN+rVV10, r²SCAN, PBEsol and the LDA, with Bader's charges by critic2, 2 runs (48 to 49 atoms): 622 to 752 s each on 16 vCPUs (Intel Xeon).", "a film's one-shot HSE06 single point in VASP, after one in r²SCAN+rVV10, 2 runs (48 to 49 atoms): 667 to 748 s each on 16 vCPUs (AMD EPYC, Intel Xeon).", "a film's HSE06 single point in VASP, after one in r²SCAN+rVV10, 2 runs (48 to 49 atoms): 6,086 to 7,470 s each on 32 vCPUs (AMD EPYC).", "a crystal's single points in VASP, in r²SCAN+rVV10, r²SCAN, PBEsol and the LDA, with Bader's charges by critic2 (12 atoms): 174 s on 8 vCPUs (AMD EPYC).", "a crystal's one-shot HSE06 single point in VASP, after one in r²SCAN+rVV10, 3 runs (12 atoms): 171 to 197 s each on 8 vCPUs (AMD EPYC).", "a crystal's HSE06 single point in VASP, after one in r²SCAN+rVV10, 3 runs (12 atoms): 850 to 1,197 s each on 32 vCPUs (AMD EPYC).", "a crystal's single points in VASP, in r²SCAN+rVV10, r²SCAN, PBEsol and the LDA, with Bader's charges by critic2, 2 runs (12 atoms): 179 to 240 s each on 16 vCPUs (AMD EPYC).", "a molecule's r²SCAN+rVV10 relaxation in VASP, and its single points in the other functionals, 2 runs (3 to 4 atoms): 344 to 457 s each on 16 vCPUs (AMD EPYC, Intel Xeon)."]}